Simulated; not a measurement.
{"formula": "Zr3NiRhPdAl3", "space_group": "P-6", "property": "orbital make-up of the electronic states", "method": {"name": "r²SCAN, with Löwdin's projections of the states", "program": "our DFT code", "known_error": "In our tests on 61 crystals, our DFT code and VASP agreed within 0.05 eV on a centre and 1 point on a share nine times in ten, but another choice of orbitals often changes a share by 10 to 60% of itself, and typically moves a centre by 0.1 eV, or by 0.3 for an early metal's d and 0.7 for a metal's p."}, "notes": ["Our DFT code projects the states on free atoms' orbitals, made orthogonal by Löwdin's method, and our own script averages over energy, so counts and shares are approximate.", "A shell's centre is the mean energy of the middle 80% of its filled states, over all its element's atoms, and its marks are the means around their 10% and 90% points. Its count includes its share of the bonds, so a formally empty shell has one too.", "Energies are from the Fermi level, and states are counted down to −12 eV, or −17 for Zr 4d and Al 3p. A shell may have gaps between its marks, so its centre is a mean and needn't be a level. Weight in a distant band can pull a mark far out, and the centre too.", "Densities of states are of both spins, and are converged to about 5%, except beside narrow peaks and in dips. Those at the Fermi level are averaged over about 0.1 eV, so beside a steep edge they take in its tail.", "The rest of the states lies in shells that aren't named, such as most elements' outer s, or in no orbital, as between the atoms. Most metals' empty p shells aren't projected on, so their neighbours' counts and shares take in part of that weight."], "values": {"filled_shells": {"Zr 4d": {"electrons_per_atom": 3.0, "centre_eV": -2.4, "lower_mark_eV": -5.0, "upper_mark_eV": -0.4}, "Ni 3d": {"electrons_per_atom": 8.9, "centre_eV": -2.22, "lower_mark_eV": -3.3, "upper_mark_eV": -1.1}, "Rh 4d": {"electrons_per_atom": 8.3, "centre_eV": -3.24, "lower_mark_eV": -4.4, "upper_mark_eV": -1.8}, "Pd 4d": {"electrons_per_atom": 9.2, "centre_eV": -3.91, "lower_mark_eV": -4.8, "upper_mark_eV": -2.5}, "Al 3p": {"electrons_per_atom": 2.4, "centre_eV": -2.83, "lower_mark_eV": -6.0, "upper_mark_eV": -0.4}}, "states_at_the_fermi_level_per_eV_per_atom": 0.38, "mean_states_per_eV_per_atom_in_ranges_from_the_fermi_level": {"−1.5 to 0 eV": 0.67, "−0.3 to 0 eV": 0.6, "0 to 0.3 eV": 0.25, "0 to 1.5 eV": 0.58}, "shares_at_the_fermi_level_percent": {"Zr 4d": 46, "Al 3p": 23, "Ni 3d": 8, "Rh 4d": 8, "Pd 4d": 5, "the rest": 11}, "states_at_the_fermi_level_per_eV_per_atom_of_its_element": {"Zr 4d": 0.52, "Ni 3d": 0.28, "Rh 4d": 0.27, "Pd 4d": 0.15, "Al 3p": 0.26}}, "structure": {"cell": {"a": 7.152, "c": 3.432}, "sites": [["Zr", "3j", 0.0091, 0.4053, 0], ["Ni", "1a", 0, 0, 0], ["Rh", "1d", "1/3", "2/3", 0.5], ["Pd", "1f", "2/3", "1/3", 0.5], ["Al", "3k", 0.2468, 0.2442, 0.5]], "relaxed_in": "r²SCAN", "starting_structure": "a calculated one from the Open Quantum Materials Database"}, "ground_state": {"method": "r²SCAN", "program": "our DFT code", "energy_above_hull_meV_per_atom": 0, "magnetic_order": "none"}, "notes_on_the_results": {"notes": ["Within 1.5 eV of the Fermi level the density of states, per eV and atom and averaged over about 0.1 eV, is highest (0.98) at +1.30 eV. Within 1.5 eV of the Fermi level it is lowest (0.25) at +0.15 eV."]}, "run_times": {"this_property": ["Our DFT code, r²SCAN single point with density of states (9 atoms, 360 k-points, 2,299-point k-mesh for the density of states): 18 s on 16 vCPUs (AMD EPYC)."]}}